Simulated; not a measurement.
{"formula": "LaNi2Sn", "space_group": "Pnma", "property": "plasma frequency and Fermi velocity", "method": {"name": "r²SCAN", "program": "The DFT code and BoltzTraP2 26.3.1", "known_error": "In our tests on 28 metals, its plasma frequencies missed the measured ones by 13% in the median and were mostly too high, most of all in the magnets Fe and FeSn, at 1.7 and 2.6 times the measured."}, "notes": ["BoltzTraP2 interpolated the bands from 1989 irreducible k-points. The sums over the Fermi surface are at 300 K, without spin–orbit coupling. The plasma frequency is Drude's, unscreened. All electrons are taken to have one mean free path λ, which isn't calculated. Correlations that make electrons heavier are left out."], "values": {"plasma_frequency_eV": 2.11, "rms_fermi_velocity_1e5_m_per_s": 2.88, "resistivity_times_mean_free_path_1e-16_ohm_m2": 34.1, "lowest_plasma_frequency_eV": 1.7, "highest_plasma_frequency_eV": 2.7, "resistivity_times_mean_free_path_along_best_axis_1e-16_ohm_m2": 20.7, "resistivity_times_mean_free_path_along_worst_axis_1e-16_ohm_m2": 50.7}, "structure": {"cell": {"a": 7.463, "b": 6.547, "c": 6.43}, "sites": [["La", "4c", 0.0122, 0.25, 0.1818], ["Ni", "8d", 0.157, 0.0624, 0.5653], ["Sn", "4c", 0.3538, 0.25, 0.8283]], "relaxed_in": "r²SCAN", "starting_structure": "a calculated one from the Alexandria database"}, "ground_state": {"method": "r²SCAN", "program": "dft", "energy_above_hull_meV_per_atom": 37, "magnetic_order": "none"}, "notes_on_the_results": {"notes": ["The plasma frequency is 2.70 eV along b, 1.77 along a and 1.70 along c, with a root mean square of 2.11. On their own k-mesh, these sums have 0.40 states per eV and atom at the Fermi level.", "The resistivity times λ is 20.7 × 10⁻¹⁶ Ω m² along b, 50.2 along c and 50.7 along a, with a harmonic mean of 34.1.", "The remaining notes are on the crystal's structure and ground state.", "Another structure of this formula, one from Alexandria in space group Pmma, lies 16 meV per atom below the crystal."]}, "run_times": {"this_property": ["r²SCAN single point with band energies, 11 runs (16 atoms, 150 k-points): from 22 s (bands at 54 k-points) to 2.4 min (bands at 784 k-points) on 16 vCPUs (Intel Xeon), summing to 14 min.", "BoltzTraP2, band interpolation and Boltzmann transport, 5 runs (16 atoms): from 2 s (8 bands, 54 irreducible k-points) to 22 s (10 bands, 1,989 irreducible k-points) on 4 vCPUs (AMD EPYC), summing to 34 s.", "Together these used 3.6 vCPU-hours."]}}